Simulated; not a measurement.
{"formula": "Pb6S5", "space_group": "C2/m", "property": "Seebeck coefficient against doping and temperature", "of": {"carriers": "electrons"}, "method": {"name": "Boltzmann equation at a constant relaxation time, on HSE06's bands with spin–orbit coupling, as our own script fitted them to its levels and r²SCAN's", "program": "The DFT code and BoltzTraP2 26.3.1", "known_error": "In our tests on five undoped semimetals at 300 K, it had the wrong sign in two, and missed the measured coefficients by 8 to 79 μV/K, while it gave another, Fe₂VAl, a false gap of about 1 eV. In later tests with the DFT code on ScAs and WSi₂, whose bands overlap by over 1 eV, it had the right signs, and missed their small coefficients by up to 7 μV/K. Our only test on a doped crystal whose bands overlap by over 0.1 eV in r²SCAN was Cu₃SbSe₄, which is really a semiconductor, and there it missed measured coefficients by up to 370 μV/K."}, "notes": ["BoltzTraP2 interpolated the bands from 837 k-points that symmetry leaves distinct, and misses further points near the edges by about 5 meV.", "Each mass is that of one parabolic band with as many electrons and the same conductivity or Seebeck coefficient. Those are of the electrons alone, and count the undoped crystal's own among them.", "The values without an axis are for grains of all orientations side by side. In so low a symmetry the axes are the conductivity's principal ones, which are found anew at each doping and temperature.", "While one sign of carrier conducts, the coefficient depends on how the relaxation time changes with energy, and not on its length. The second set of values has scattering in proportion to the density of states, which in doped crystals missed measurements by more, nearly always falling short, and sometimes had the wrong sign. Among undoped semimetals it had the measured sign in CoSi, NbP, NbAs, TaAs and ScAs, but on r²SCAN's bands not in Fe₂VAl.", "Doping only moves the Fermi level in the static crystal's bands, which is crude at 10²¹ per cm³. Phonon drag and polarons are left out, and whether the crystal can be so doped or so heated isn't calculated."], "caution": "Some of these results are doubtful; see the notes after them.", "values": {"net_doping_per_cm3": [1e+18, 1e+19, 1e+20, 1e+21], "seebeck_coefficient_microvolt_per_K": {"300 K": [-13, -15, -33, -41], "600 K": [-15, -17, -35, -63], "900 K": [-9, -10, -23, -64]}, "seebeck_coefficient_with_scattering_by_density_of_states_microvolt_per_K": {"300 K": [15, 16, 20, -9], "600 K": [18, 18, 20, 0], "900 K": [22, 22, 21, 11]}, "seebeck_coefficient_by_axis_microvolt_per_K": {"best conducting": {"300 K": [30, 25, -40, -42], "600 K": [73, 70, 4, -67], "900 K": [92, 91, 73, -76]}, "second": {"300 K": [-30, -27, 20, -46], "600 K": [-64, -63, -13, -74], "900 K": [-76, -76, -67, -88]}, "third": {"300 K": [-72, -73, -80, -21], "600 K": [-119, -120, -122, -21], "900 K": [-127, -127, -129, 13]}}, "conductivity_over_relaxation_time_1e18_per_ohm_m_s": {"300 K": [30, 30, 33, 82], "600 K": [38, 38, 40, 77], "900 K": [48, 48, 49, 74]}, "conductivity_over_relaxation_time_by_axis_1e18_per_ohm_m_s": {"best conducting": {"300 K": [40, 39, 41, 110], "600 K": [52, 51, 48, 100], "900 K": [68, 67, 63, 96]}, "second": {"300 K": [31, 31, 31, 100], "600 K": [37, 37, 40, 93], "900 K": [44, 45, 48, 84]}, "third": {"300 K": [20, 21, 28, 31], "600 K": [26, 27, 32, 34], "900 K": [33, 33, 37, 41]}}, "undoped_seebeck_coefficient_microvolt_per_K": {"300 K": -13, "600 K": -15, "900 K": -9}, "undoped_seebeck_coefficient_with_scattering_by_density_of_states_microvolt_per_K": {"300 K": 15, "600 K": 18, "900 K": 22}, "undoped_seebeck_coefficient_by_axis_microvolt_per_K": {"best conducting": {"300 K": 30, "600 K": 73, "900 K": 93}, "second": {"300 K": -30, "600 K": -64, "900 K": -76}, "third": {"300 K": -72, "600 K": -119, "900 K": -127}}, "undoped_conductivity_over_relaxation_time_1e18_per_ohm_m_s": {"300 K": 30, "600 K": 38, "900 K": 48}, "undoped_conductivity_over_relaxation_time_by_axis_1e18_per_ohm_m_s": {"best conducting": {"300 K": 40, "600 K": 52, "900 K": 68}, "second": {"300 K": 31, "600 K": 37, "900 K": 44}, "third": {"300 K": 20, "600 K": 26, "900 K": 33}}, "undoped_carriers_of_each_sign_per_cm3": {"300 K": 1.3e+20, "600 K": 1.8e+20, "900 K": 2.8e+20}, "fermi_level_above_the_conduction_band_bottom_eV": {"300 K": [0.16, 0.16, 0.19, 0.33], "600 K": [0.15, 0.15, 0.17, 0.32], "900 K": [0.14, 0.14, 0.16, 0.3]}, "conductivity_mass_in_electron_masses": {"300 K": [0.27, 0.27, 0.28, 0.37], "600 K": [0.31, 0.31, 0.32, 0.41], "900 K": [0.37, 0.37, 0.38, 0.47]}, "seebeck_mass_in_electron_masses": {"300 K": [0.88, 0.9, 1.1, 1.6], "600 K": [1.2, 1.2, 1.2, 1.4], "900 K": [1.2, 1.2, 1.3, 1.2]}, "highest_power_factor_over_relaxation_time_1e10_W_per_m_K2_s": {"300 K": 16, "600 K": 32, "900 K": 30}, "doping_at_that_power_factor_per_cm3": {"300 K": 7e+20, "600 K": 9e+20, "900 K": 1e+21}, "seebeck_coefficient_at_that_power_factor_microvolt_per_K": {"300 K": -49, "600 K": -67, "900 K": -64}, "overlap_of_these_bands_eV": 0.55}, "structure": {"cell": {"a": 7.131, "b": 12.358, "c": 7.203, "beta": 109.28}, "sites": [["Pb", "4i", 0.2595, 0, 0.748], ["Pb", "8j", 0.2384, 0.3404, 0.7402], ["S", "2a", 0, 0, 0], ["S", "4g", 0, 0.3262, 0], ["S", "4h", 0, 0.1658, 0.5]], "relaxed_in": "r²SCAN+rVV10", "starting_structure": "a calculated one from the Alexandria database"}, "ground_state": {"method": "r²SCAN+rVV10", "program": "dft", "energy_above_hull_meV_per_atom": 100, "magnetic_order": "none"}, "notes_on_the_results": {"notes": ["The bands are r²SCAN's, corrected by a fit to HSE06's own levels at 50 k-points. Near the edges the fit misses a point that is left out of it by about 8 meV, on average.", "The bands have an overlap of 0.55 eV, against an overlap of 0.51 eV in r²SCAN with spin–orbit coupling. A narrow gap or an overlap can change much with the method, and these results with it. HSE06 was made self-consistent on a thin k-mesh, which can widen a narrow gap by about 0.05 eV.", "Within 0.3 eV of their bottom, the conduction bands have minima at a point near k = (0.1, 1, 0.38) (2 valleys), at a point near k = (0, 0.3, 0) (2 valleys, 0.19 eV higher) and at a point near k = (0.48, 0.02, −0.45) (2 valleys, 0.21 eV higher). Here k is in the reciprocal axes of the conventional cell. Valleys with a barrier of under 15 meV between them count as one.", "If the real crystal has a gap, even HSE06 may leave it too narrow or closed, since the structure was relaxed without one, which can move the bonds that set it.", "The undoped crystal's own electrons and holes change the coefficient by 10 μV/K or more up to 10²⁰ per cm³ at 300 K, up to 10²¹ at 600 K and up to 10²¹ at 900 K, and the second set's often at heavier doping and lower temperature too. Those values hang on the overlap, and on giving electrons and holes the same relaxation time.", "The undoped values hang on the overlap, and the coefficient above all on the assumption that electrons and holes have the same relaxation time. At 300, 600 and 900 K the two sets disagree even in its sign, so the bands alone don't settle it.", "The highest power factor is sought among the dopings of 10¹⁷ to 10²¹ per cm³ that give the coefficient the carriers' own sign, and leave the Fermi level within 0.5 eV of the overlap. At 900 K it is still rising at one of those limits. At 300, 600 and 900 K its coefficient is under 100 μV/K in size, so the carriers' own conduction of heat would leave a poor thermoelectric.", "The remaining notes are on the crystal's structure and ground state.", "Spin–orbit coupling takes the ground state's density of states at the Fermi level from 0.05 to 0.11 per eV per atom."]}, "run_times": {"this_property": ["r²SCAN single point, 2 runs (11 atoms): 7 s (36 k-points) and 37 s (288 k-points) on 4 vCPUs (Intel Xeon).", "r²SCAN single point (11 atoms, 135 k-points): 2 s on one H100 GPU.", "r²SCAN single point with band energies (11 atoms, 180 k-points, bands at 241 k-points): 3 s on one H100 GPU.", "r²SCAN single point with band energies, 2 runs (11 atoms, 180 k-points): 19 s (bands at 30 k-points) and 20 s (bands at 27 k-points) on 4 vCPUs (Intel Xeon 6975P-C).", "r²SCAN+SOC single point with band energies, 13 runs (11 atoms, 192 k-points): from 22 s (bands at 8 k-points) to 54 s (bands at 89 k-points) on 16 vCPUs, summing to 8.8 min.", "Gaussian-process model of a hybrid's correction to the bands, 4 runs: 2 s each on 4 vCPUs (Intel Xeon), summing to 8 s.", "HSE06+SOC single point with band energies, 3 runs (11 atoms, 18 k-points, light settings): from 98 s (bands at 12 k-points) to 2.1 min (bands at 18 k-points) on 16 vCPUs (AMD EPYC), summing to 5.3 min.", "BoltzTraP2, band interpolation and Boltzmann transport (11 atoms, 6 bands, 837 irreducible k-points): 28 s on 4 vCPUs (Intel Xeon).", "BoltzTraP2, band interpolation and search for valleys (11 atoms, 6 bands, 837 irreducible k-points): 24 s on 4 vCPUs (Intel Xeon).", "Together these used 3.9 vCPU-hours and 5 s of an H100."]}}